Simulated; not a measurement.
{"formula": "Co4Ir3", "space_group": "Immm", "property": "magnetic ground state among collinear orders", "method": {"name": "r²SCAN", "program": "dft", "known_error": "On metals of V to Ni other than oxides and halides in our tests, it told rightly whether a magnet has a net moment or is an antiferromagnet in 82 of 96, made strong magnets' net moments 14% too large on average, and gave moments to 13 of 22 that have no magnetic order. Its competing phases and elements may have used one too. Put on one zero, their energies agreed within 0.13 meV per atom in nine of ten, but about one magnetic run in fifty ended in another state."}, "notes": ["The moments are spins alone, and a site's is that within a sphere whose radius is about 0.4 of its atom's shortest bond.", "A label such as Co1 counts that element's sites, in the structure's order.", "The values with spin–orbit coupling rest on a further run, with no atom moved and the spins started along c. All the others leave it out.", "r²SCAN puts the magnetic metals Cr, Fe and Co too low in energy beside many of their compounds, so one that has been made can seem unstable, most of all where that element is among its competing phases.", "r²SCAN can give a metal moments that are too large, or that the real one lacks, and can choose the wrong order."], "caution": "Some of these results are doubtful; see the notes after them.", "values": {"magnetic_order": "antiferromagnetic", "kind_of_order_is_decided_in_this_method": true, "net_moment_μB_per_formula_unit": 0.0, "site_moments_μB": {"Co1": [2.06, -2.06], "Co2": [2.01, -2.01], "Ir2": [0.67, -0.67]}, "with_spin_orbit": {"sizes_of_spin_moments_μB": {"Co": 1.99, "Ir": {"from": 0.0, "to": 0.62}}}, "without_it_on_the_same_k_points": {"sizes_of_spin_moments_μB": {"Co": 2.04, "Ir": {"from": 0.0, "to": 0.67}}}, "list_of_orders": [{"order": "parallel spins (0.8 μB on Ir)", "energy_meV_per_magnetic_atom": 0}, {"order": "the ground state's order (spins opposed in none of the Co1–Ir2 pairs at 2.56 Å, none of the Co1–Co1 pairs at 2.59 Å, none of the Co2–Ir2 pairs at 2.63 Å and 1/3 of the Co2–Co2 pairs at 2.66 Å)", "energy_meV_per_magnetic_atom": 0.9}, {"order": "spins opposed in all of the Co1–Co1 pairs at 2.59 Å and none of the Co2–Co2 pairs at 2.66 Å (0.6 μB on only 1/3 of the Ir)", "energy_meV_per_magnetic_atom": 31}, {"order": "spins opposed in all of the Co1–Ir2 pairs at 2.56 Å, all of the Co1–Co1 pairs at 2.59 Å, none of the Co2–Ir2 pairs at 2.63 Å and none of the Co2–Co2 pairs at 2.66 Å (0.6 μB on Ir)", "energy_meV_per_magnetic_atom": 100}]}, "structure": {"cell": {"a": 2.655, "b": 3.606, "c": 18.316}, "sites": [["Co", "4i", 0, 0, 0.2854], ["Co", "4i", 0, 0, 0.4276], ["Ir", "2a", 0, 0, 0], ["Ir", "4i", 0, 0, 0.1454]], "relaxed_in": "r²SCAN", "starting_structure": "a calculated one from the Alexandria database"}, "ground_state": {"method": "r²SCAN", "program": "dft", "energy_above_hull_meV_per_atom": 78}, "notes_on_the_results": {"notes": ["By their coarse meshes of k-points, the list's energies can be several meV off.", "Spins are parallel out to 2.61 Å, and opposed in 1/3 of the Co2–Co2 pairs at 2.65 Å and in none of the Co1–Co1 pairs at 2.66 Å.", "This is the lowest state found from 38 collinear starts. The list's distances and energies, per Co, are from rougher runs with fewer k-points, on the structure relaxed from parallel spins. With the two compared states relaxed and with the full k-points, this state lies 4.6 meV per Co below parallel spins. The list leaves out further states, from +36 up."]}}